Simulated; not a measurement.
{"material": "amorphous SiO₂/largely crystalline HfO₂ with an oxide layer of 75% Sr and 25% Nd", "family": "dipole layers between amorphous silica and largely crystalline hafnia", "design": {"dopant": "Nd", "codopant": "Sr", "share": 75}, "added_cations_1e14_per_cm2": {"Nd": 1.81, "Sr": 5.44}, "method": "Learned potentials made this structure. NEP89 quenched the two films, and PET-MAD relaxed them, and then, with every mass set to 25 u, melted the middle of the stack at 5000 K, held it at 3200 K for 4.5 ps, cooled it to 1400 K in 9 ps and then to 100 K, and relaxed it. r²SCAN in our DFT code at 500 eV (PAW, Γ point, dipole correction) then relaxed it for up to 12 steps, towards 0.12 eV/Å. Atoms tagged 0 stayed where the potentials put them, and those tagged 2 moved as one body. The undoped stacks' and crystalline oxides' values were calculated beforehand in our DFT code, with the same PAW files. A threshold shift is the vacuum step of a blank, which is the same stack with a layer of HfO₂, less this stack's. The learned potential is poor for open 4f shells, so it melted La in place of Nd, and only the DFT relaxation tells the two apart. There Nd is trivalent, with its 4f electrons held in the core, so their levels are left out of the gap.", "check_against_measurements": "This method missed its check: for six elements, differences between mean shifts were 0.32 V off, where 0.25 was allowed and predicting no change gives 0.44. That supports a large change's direction, and not its size. The other quantities are unchecked. No measured shift was compared for Nd. Measured with Sr alone, in other stacks: the most negative of five caps of unknown dose (Kirsch et al., Applied Physics Letters, 2008), whose shifts were 0.25 to 0.6 V in size (Sivasubramani et al., VLSI Symposium 2007).", "limits": "There is no silicon channel, gate metal or fixed charge, and the layer was put at the interface by hand. The potentials have no explicit long-range electrostatics. PET-MAD's energies favour large dipoles more than r²SCAN's do, so it probably exaggerates differences between layers. The slab's free faces can set its gap. The melt's height is fixed by an assumed volume for each oxide, which the added thickness mostly repeats.", "note": "This is one small glass. Its step scatters from glass to glass by 0.6 to 1.2 V, depending on the layer, so only the mean of many is a prediction. A state's shares are as our DFT code divides it among the atoms, and another division would give other shares.", "caution": "Some of these results are doubtful; see the notes after them.", "zero_of_the_shifts": "The blank only adds HfO₂ to HfO₂, which should shift nothing, yet its vacuum step lies 0.26 ± 0.05 V from that of the stack with no layer, for an unknown cause. So the zero of these shifts is unsure by about that much, and those from the blank were mostly more negative than the measured ones.", "threshold_shift_of_all_cells_V": {"mean": -0.955, "standard_error": 0.083, "cells": 128, "mean_from_the_stack_with_no_layer": -0.69}, "r2SCAN": {"vacuum_step_hafnia_less_silica_eV": -1.455, "slab_gap_eV": 4.123, "highest_filled_state_shares": {"O": 0.94, "Si": 0.04, "Hf": 0.0, "Sr": 0.01, "Nd": 0.0}, "lowest_empty_state_shares": {"O": 0.41, "Si": 0.0, "Hf": 0.58, "Sr": 0.01, "Nd": 0.0}, "threshold_shift_V": -0.189, "largest_force_left_eV_per_angstrom": 0.099, "dopants": {"Nd": {"effective_coordination_number": 5.75, "oxygen_bond_angstrom": 2.446, "share_of_its_oxygens_on_Si": 0.33, "share_of_its_oxygens_on_Hf": 0.89}, "Sr": {"effective_coordination_number": 5.2, "oxygen_bond_angstrom": 2.546, "share_of_its_oxygens_on_Si": 0.43, "share_of_its_oxygens_on_Hf": 0.61}}, "Si_O_Si_bridges": 41, "oxygens_on_one_Si": 14, "O_O_bonds": 0}, "structure_from_the_learned_potentials": {"cell_angstrom": [10.5, 10.5, 29.0], "elements": "O Si Si O O Si Si O O Si O O Si O O O O O Si O O O O O O O O O Si O O Si O O O Si Si O O O Si O O O Si O O Si O O Si Si Si O Si O O O O Si O O Si Si Si O Si Si O O O O O O Hf O Hf Hf O O O O Hf Hf O Hf O O O O O O Hf Hf O O Hf Hf O O Hf O O Hf Hf O O O O Hf Hf O O Hf O O Hf O O O O O Hf O O Hf O Hf O Hf O O O O Hf O O O Hf O O O O Hf O O Sr O Sr Sr O O Sr Sr Sr O Nd O O O Nd", "tags": "01110100000101101000111101010101000000001111011110100011100101011101100111221122212122111222121122112212222111121121112212121211122222121122112111111111111111111", "positions_angstrom": [[0.079, 10.281, 7.596], [9.583, 2.383, 13.488], [4.892, 7.939, 14.571], [1.332, 3.637, 9.784], [1.404, 2.57, 7.392], [7.097, 3.81, 8.91], [5.028, 10.358, 6.96], [2.867, 2.865, 5.282], [10.083, 4.404, 7.615], [9.795, 4.608, 6.004], [2.537, 8.238, 8.364], [4.508, 6.379, 14.766], [1.362, 2.436, 5.77], [3.782, 8.936, 15.277], [5.796, 3.629, 9.973], [9.0, 10.304, 5.436], [7.848, 8.458, 11.679], [5.268, 10.115, 8.539], [1.043, 3.939, 8.192], [8.203, 4.44, 5.653], [8.301, 9.55, 9.429], [5.041, 8.249, 12.974], [2.037, 2.169, 12.037], [0.357, 9.088, 9.866], [4.459, 1.349, 6.656], [0.724, 8.622, 15.245], [0.972, 0.906, 5.38], [4.908, 8.159, 10.327], [0.024, 10.211, 5.958], [3.718, 3.798, 11.395], [4.045, 9.175, 6.427], [4.823, 4.722, 10.637], [6.815, 3.069, 7.436], [0.403, 8.743, 5.437], [2.076, 5.134, 7.797], [9.358, 0.05, 8.648], [3.682, 5.298, 8.019], [0.218, 3.483, 5.243], [10.279, 6.094, 5.554], [7.656, 1.917, 5.317], [4.63, 7.348, 11.697], [1.509, 4.89, 12.089], [7.931, 2.45, 13.641], [5.404, 5.892, 11.606], [0.621, 7.326, 6.177], [3.951, 5.522, 9.562], [9.776, 2.819, 11.874], [4.804, 9.77, 10.062], [6.078, 10.404, 10.914], [2.228, 7.192, 5.966], [0.514, 7.182, 14.543], [4.264, 2.882, 6.128], [7.805, 0.562, 6.182], [8.265, 0.832, 7.727], [9.018, 1.981, 10.714], [7.464, 5.337, 8.871], [8.152, 2.906, 9.764], [6.435, 10.212, 6.177], [4.238, 3.925, 7.385], [1.547, 6.482, 11.748], [4.31, 6.599, 7.265], [1.012, 6.693, 10.203], [3.308, 7.849, 6.975], [2.035, 3.556, 11.276], [1.091, 7.948, 9.059], [10.019, 1.147, 9.713], [7.058, 3.302, 5.865], [7.635, 9.832, 10.963], [3.035, 7.073, 11.856], [5.545, 3.432, 5.248], [0.199, 7.421, 7.761], [8.32, 0.724, 11.492], [9.45, 7.193, 20.076], [6.07, 5.325, 18.727], [4.233, 3.78, 22.231], [0.351, 3.783, 23.705], [5.381, 8.99, 19.545], [2.404, 7.927, 16.591], [5.649, 5.535, 21.748], [3.119, 5.53, 21.943], [2.793, 0.279, 23.754], [8.054, 0.879, 16.067], [6.897, 2.029, 23.331], [0.351, 5.878, 18.93], [8.37, 5.53, 21.943], [6.898, 9.029, 23.331], [5.579, 0.66, 15.307], [2.358, 9.852, 17.357], [1.119, 7.525, 18.207], [8.042, 7.278, 23.755], [5.602, 3.783, 23.703], [5.646, 2.033, 21.746], [6.887, 2.345, 15.264], [1.648, 9.028, 23.333], [0.659, 4.71, 17.269], [7.182, 2.43, 18.852], [1.648, 5.529, 23.334], [4.234, 7.28, 22.232], [1.797, 6.379, 15.205], [8.838, 5.702, 17.975], [1.648, 2.029, 23.331], [0.352, 0.283, 23.705], [4.366, 3.602, 20.022], [9.485, 3.78, 22.231], [9.484, 7.282, 22.231], [0.351, 7.284, 23.707], [0.397, 2.034, 21.748], [3.811, 4.552, 17.229], [9.606, 0.198, 20.073], [6.941, 9.757, 16.382], [3.985, 5.587, 19.037], [3.12, 9.029, 21.943], [2.081, 5.111, 19.455], [9.598, 4.726, 16.058], [8.043, 0.279, 23.754], [9.263, 4.03, 20.072], [3.843, 0.465, 16.444], [8.466, 9.122, 17.544], [2.792, 7.277, 23.756], [3.119, 2.032, 21.942], [5.252, 3.544, 14.957], [8.37, 9.031, 21.943], [5.415, 1.92, 19.555], [2.794, 3.779, 23.757], [4.241, 0.149, 20.116], [9.483, 0.281, 22.23], [7.736, 3.965, 16.147], [7.76, 5.718, 19.634], [6.927, 10.326, 19.739], [4.233, 0.281, 22.23], [5.601, 0.284, 23.704], [0.399, 5.534, 21.749], [8.37, 2.031, 21.941], [5.601, 7.283, 23.707], [8.47, 9.071, 19.487], [0.398, 9.033, 21.747], [6.356, 8.145, 15.304], [10.312, 2.048, 17.989], [6.898, 5.529, 23.333], [5.648, 9.033, 21.748], [4.134, 7.426, 20.126], [10.19, 3.47, 14.582], [8.044, 3.779, 23.756], [9.042, 2.108, 19.39], [10.267, 0.961, 13.71], [2.584, 1.852, 15.812], [1.005, 0.021, 11.704], [3.916, 7.092, 17.585], [1.828, 9.343, 19.745], [4.545, 1.549, 12.154], [5.39, 9.668, 17.619], [3.517, 10.452, 10.709], [0.079, 0.44, 16.032], [8.673, 7.018, 9.953], [2.144, 2.908, 18.326], [4.344, 1.696, 17.917], [3.005, 4.177, 15.141], [0.632, 7.239, 12.873], [6.965, 7.647, 19.629], [9.666, 6.385, 14.993], [5.962, 5.548, 16.36]]}, "structure_after_r2SCAN": {"cell_angstrom": [10.5, 10.5, 29.0], "elements": "O Si Si O O Si Si O O Si O O Si O O O O O Si O O O O O O O O O Si O O Si O O O Si Si O O O Si O O O Si O O Si O O Si Si Si O Si O O O O Si O O Si Si Si O Si Si O O O O O O Hf O Hf Hf O O O O Hf Hf O Hf O O O O O O Hf Hf O O Hf Hf O O Hf O O Hf Hf O O O O Hf Hf O O Hf O O Hf O O O O O Hf O O Hf O Hf O Hf O O O O Hf O O O Hf O O O O Hf O O Sr O Sr Sr O O Sr Sr Sr O Nd O O O Nd", "tags": "01110100000101101000111101010101000000001111011110100011100101011101100111221122212122111222121122112212222111121121112212121211122222121122112111111111111111111", "positions_angstrom": [[0.079, 10.281, 7.596], [9.503, 2.256, 13.349], [4.66, 7.645, 14.3], [1.353, 3.563, 9.774], [1.404, 2.57, 7.392], [7.174, 3.89, 8.844], [5.028, 10.358, 6.96], [2.867, 2.865, 5.282], [10.083, 4.404, 7.615], [9.795, 4.608, 6.004], [2.537, 8.238, 8.364], [4.168, 6.108, 14.323], [1.362, 2.436, 5.77], [3.549, 8.665, 14.952], [5.931, 3.616, 9.928], [9.0, 10.304, 5.436], [7.99, 8.614, 11.776], [5.268, 10.115, 8.539], [1.043, 3.939, 8.192], [8.203, 4.44, 5.653], [8.312, 9.545, 9.429], [4.998, 8.15, 12.792], [2.047, 2.174, 12.165], [0.369, 8.98, 9.908], [4.459, 1.349, 6.656], [0.539, 8.357, 15.006], [0.972, 0.906, 5.38], [4.903, 8.079, 10.171], [0.024, 10.211, 5.958], [3.792, 3.587, 11.252], [4.045, 9.175, 6.427], [4.868, 4.605, 10.582], [6.815, 3.069, 7.436], [0.403, 8.743, 5.437], [2.076, 5.134, 7.797], [9.358, 0.05, 8.648], [3.682, 5.298, 8.019], [0.218, 3.483, 5.243], [10.279, 6.094, 5.554], [7.656, 1.917, 5.317], [4.573, 7.26, 11.52], [1.672, 4.816, 12.054], [7.851, 2.315, 13.492], [5.364, 5.812, 11.552], [0.621, 7.326, 6.177], [3.949, 5.444, 9.565], [9.776, 2.832, 11.809], [4.784, 9.714, 10.038], [6.036, 10.286, 10.936], [2.228, 7.192, 5.966], [0.284, 6.933, 14.294], [4.264, 2.882, 6.128], [7.805, 0.562, 6.182], [8.265, 0.832, 7.727], [9.043, 2.055, 10.596], [7.453, 5.435, 8.794], [8.371, 3.081, 9.598], [6.435, 10.212, 6.177], [4.238, 3.925, 7.385], [1.536, 6.381, 11.611], [4.31, 6.599, 7.265], [1.01, 6.54, 10.071], [3.308, 7.849, 6.975], [2.112, 3.456, 11.23], [1.1, 7.884, 9.047], [10.055, 1.116, 9.707], [7.058, 3.302, 5.865], [7.636, 9.894, 10.951], [2.961, 7.104, 11.688], [5.545, 3.432, 5.248], [0.199, 7.421, 7.761], [8.146, 0.906, 11.293], [9.215, 6.963, 19.684], [5.838, 5.06, 18.285], [4.012, 3.523, 21.798], [0.13, 3.526, 23.272], [5.124, 8.721, 19.103], [2.191, 7.635, 16.303], [5.427, 5.278, 21.315], [2.898, 5.273, 21.51], [2.572, 0.022, 23.321], [7.815, 0.642, 15.8], [6.676, 1.772, 22.898], [0.161, 5.552, 18.695], [8.149, 5.274, 21.51], [6.676, 8.772, 22.899], [5.395, 0.36, 14.832], [2.194, 9.597, 17.019], [0.997, 7.207, 17.942], [7.821, 7.022, 23.322], [5.381, 3.526, 23.27], [5.425, 1.776, 21.313], [6.705, 2.132, 15.024], [1.427, 8.771, 22.9], [0.36, 4.412, 17.045], [7.04, 2.188, 18.477], [1.426, 5.272, 22.901], [4.013, 7.024, 21.8], [1.505, 6.061, 14.978], [8.609, 5.532, 17.617], [1.426, 1.772, 22.898], [0.131, 0.026, 23.272], [4.183, 3.315, 19.587], [9.264, 3.523, 21.798], [9.263, 7.025, 21.799], [0.13, 7.028, 23.274], [0.176, 1.777, 21.315], [3.533, 4.306, 16.784], [9.378, -0.08, 19.658], [6.744, 9.456, 15.956], [3.775, 5.308, 18.614], [2.899, 8.772, 21.51], [1.906, 4.763, 19.103], [9.332, 4.596, 15.814], [7.822, 0.022, 23.321], [9.119, 3.8, 19.645], [3.667, 0.182, 16.03], [8.26, 8.858, 17.139], [2.571, 7.02, 23.323], [2.898, 1.775, 21.509], [5.014, 3.22, 14.511], [8.148, 8.774, 21.51], [5.262, 1.636, 19.125], [2.572, 3.522, 23.324], [4.006, -0.1, 19.677], [9.262, 0.024, 21.797], [7.476, 3.795, 15.844], [7.5, 5.487, 19.214], [6.674, 10.073, 19.315], [4.012, 0.024, 21.798], [5.38, 0.028, 23.271], [0.177, 5.278, 21.316], [8.148, 1.774, 21.508], [5.38, 7.026, 23.274], [8.22, 8.812, 19.081], [0.177, 8.776, 21.314], [6.091, 7.691, 15.114], [10.193, 1.705, 17.657], [6.677, 5.272, 22.9], [5.427, 8.776, 21.316], [3.894, 7.156, 19.698], [10.126, 3.295, 14.456], [7.822, 3.522, 23.323], [8.896, 1.855, 19.012], [10.14, 0.802, 13.488], [2.434, 1.576, 15.39], [1.089, -0.025, 11.626], [3.808, 6.833, 17.163], [1.572, 9.168, 19.347], [4.58, 1.368, 12.344], [5.223, 9.418, 17.187], [3.499, 10.362, 10.722], [-0.154, 0.117, 15.755], [8.672, 7.061, 10.038], [2.002, 2.618, 17.901], [4.269, 1.449, 17.441], [2.702, 3.877, 14.665], [0.475, 7.042, 12.646], [6.715, 7.397, 19.206], [9.385, 6.202, 14.66], [5.592, 5.24, 15.934]]}, "notes_on_the_results": {"known_limit": "Where our DFT code holds a lanthanide's 4f shell in the core, it uses pslibrary's PAW files with an added f projector. That projector was set by agreement with VASP, so a repeat in VASP isn't wholly independent. "}, "run_times": ["melt and quench of 2 cells with the learned potential PET-MAD, 64 runs (161 atoms): 1,930 to 5,712 s each on 4 vCPUs (AMD EPYC, Intel Xeon).", "r²SCAN relaxation in our DFT code, 128 runs (161 atoms): 146 to 1,354 s each on 16 vCPUs (AMD EPYC, Intel Xeon).", "HSE06 single point in our DFT code, 4 runs (161 atoms): 535 to 1,103 s each on 16 vCPUs (AMD EPYC, Intel Xeon)."]}